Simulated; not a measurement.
{"formula": "Ag5Zn", "space_group": "R-3c", "property": "orbital make-up of the electronic states", "method": {"name": "r²SCAN, with Löwdin's projections of the states", "program": "our DFT code", "known_error": "In our tests on 61 crystals, our DFT code and VASP agreed within 0.05 eV on a centre and 1 point on a share nine times in ten, but another choice of orbitals often changes a share by 10 to 60% of itself, and typically moves a centre by 0.1 eV, or by 0.3 for an early metal's d and 0.7 for a metal's p."}, "notes": ["Our DFT code projects the states on free atoms' orbitals, made orthogonal by Löwdin's method, and our own script averages over energy, so counts and shares are approximate.", "A shell's centre is the mean energy of the middle 80% of its filled states, over all its element's atoms, and its marks are the means around their 10% and 90% points. Its count includes its share of the bonds, so a formally empty shell has one too.", "In our tests against measurement (in arXiv:1505.05245 and arXiv:2007.11150), r²SCAN put the d states of Zn and Cd 1.6 to 3.2 eV too high.", "Energies are from the Fermi level, and states are counted down to −12 eV, or −17 for Zn 3d. A shell may have gaps between its marks, so its centre is a mean and needn't be a level. Weight in a distant band can pull a mark far out, and the centre too.", "Densities of states are of both spins, and are converged to about 5%, except beside narrow peaks and in dips. Those at the Fermi level are averaged over about 0.1 eV, so beside a steep edge they take in its tail."], "caution": "Some of these results are doubtful; see the notes after them.", "values": {"filled_shells": {"Ag 4d": {"electrons_per_atom": 9.9, "centre_eV": -4.9, "lower_mark_eV": -6.3, "upper_mark_eV": -3.6}, "Zn 3d": {"electrons_per_atom": 10.0, "centre_eV": -7.62, "lower_mark_eV": -7.7, "upper_mark_eV": -7.0}}, "states_at_the_fermi_level_per_eV_per_atom": 0.26, "mean_states_per_eV_per_atom_in_ranges_from_the_fermi_level": {"−1.5 to 0 eV": 0.26, "−0.3 to 0 eV": 0.26, "0 to 0.3 eV": 0.25, "0 to 1.5 eV": 0.25}, "shares_at_the_fermi_level_percent": {"Ag 4d": 12, "the rest": 88}, "states_at_the_fermi_level_per_eV_per_atom_of_its_element": {"Ag 4d": 0.038, "Zn 3d": 0.004}}, "structure": {"cell": {"a": 4.974, "c": 28.136}, "sites": [["Ag", "12c", 0, 0, 0.1672], ["Ag", "18e", 0.3373, 0, 0.25], ["Zn", "6b", 0, 0, 0]], "relaxed_in": "r²SCAN", "starting_structure": "a calculated one from the Open Quantum Materials Database"}, "ground_state": {"method": "r²SCAN", "program": "our DFT code", "energy_above_hull_meV_per_atom": 13, "magnetic_order": "none"}, "notes_on_the_results": {"notes": ["Within 1.5 eV of the Fermi level the density of states, per eV and atom and averaged over about 0.1 eV, is highest (0.28) at −0.50 eV. Within 1.5 eV of the Fermi level it is lowest (0.24) at the lower end of that range.", "The rest of the states lies in shells that aren't named, such as most elements' outer s, or in no orbital, as between the atoms. At the Fermi level it is so large that the named shells are a poor description. Most metals' empty p shells aren't projected on, so their neighbours' counts and shares take in part of that weight."]}, "run_times": {"this_property": ["Our DFT code, r²SCAN single point with density of states (12 atoms, 8×8×8 k-mesh, 16×16×16 k-mesh for the density of states): 81 s on 16 vCPUs (Intel Xeon)."]}}